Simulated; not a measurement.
{"formula": "Ti6FeRh", "space_group": "I4/mmm", "property": "Bader charges", "method": {"name": "r²SCAN, with Bader's analysis of the density", "program": "our DFT code", "known_error": "In our tests on over 100 crystals, our DFT code's and VASP's mean charges of an element differed by 0.01 e in the median, and by about 0.3 e at most, in perchlorates, where our DFT code's match a calculation with all the electrons."}, "notes": ["Sites are numbered by element in the order of the structure's list, and are given only where an element's atoms differ by 0.05 e or more.", "A Bader charge is not an oxidation state: in a salt it's usually smaller, and in an alloy it also counts how the atoms share the space.", "Our own script averages the atoms' charges, and gives any maximum of the density on a bond between two like atoms of a non-metal or metalloid to those atoms.", "Electrons between the atoms, as in an electride, count as an atom's unless the density has a maximum there.", "The remaining notes are on the crystal's structure and ground state.", "r²SCAN puts the magnetic metals Cr, Fe and Co too low in energy beside many of their compounds, so one that has been made can seem unstable, most of all where that element is among its competing phases.", "r²SCAN can give a metal moments that are too large, or that the real one lacks, and can choose the wrong order."], "structure": {"cell": {"a": 4.319, "c": 13.376}, "sites": [["Ti", "4e", 0, 0, 0.2475], ["Ti", "8g", 0, 0.5, 0.1125], ["Fe", "2a", 0, 0, 0], ["Rh", "2b", 0, 0, 0.5]], "relaxed_in": "r²SCAN", "starting_structure": "a calculated one from the Alexandria database"}, "values": {"mean_charges_e": {"Ti": 0.53, "Fe": -1.2, "Rh": -2.0}, "charges_of_unlike_sites_e": {"Ti1": 0.03, "Ti2": 0.79}, "mean_basin_volumes_Å3": {"Ti": 14.1, "Fe": 17.6, "Rh": 22.4}}, "ground_state": {"method": "r²SCAN", "program": "our DFT code", "energy_above_hull_meV_per_atom": 68, "magnetic_order": "ferrimagnetic"}, "run_times": {"this_property": ["Our DFT code, r²SCAN single point with Bader charges (8 atoms, 1,024 k-points, spin-polarised): 40 s on 16 vCPUs (AMD EPYC)."]}}